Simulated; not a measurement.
{"formula": "Cs2ZnPH", "space_group": "P2_1/m", "property": "refractive index and optical absorption", "method": {"name": "r²SCAN+rVV10 by independent particles, moved to HSE06's gap, without excitons, local fields, phonons or spin–orbit coupling", "program": "dft", "known_error": "In our tests on 54 crystals with direct gaps over 1.2 eV, it missed the refractive index measured below the gap by 3% on average, while Abbe numbers were about a quarter too high, and absorption near the edge was often only half the measured."}, "notes": ["The onsets share the error of HSE06's gap. In our tests on 150 semiconductors to which it gave 1 to 4 eV, HSE06 missed the measured gap by 0.3 eV on average, and was up to about 1 eV too narrow in ionic ones.", "Coordinates of k are in the reciprocal axes of the conventional cell.", "The remaining notes are on the crystal's structure and ground state.", "The gap in r²SCAN+rVV10 is typically 20 to 30% too narrow, by our tests."], "structure": {"cell": {"a": 7.448, "b": 4.078, "c": 10.261, "beta": 110.11}, "sites": [["Cs", "2e", 0.1833, 0.25, 0.4076], ["Cs", "2e", 0.2124, 0.25, 0.9441], ["Zn", "2e", 0.5342, 0.25, 0.7531], ["P", "2e", 0.624, 0.25, 0.2825], ["H", "2e", 0.776, 0.25, 0.8169]], "relaxed_in": "r²SCAN+rVV10", "starting_structure": "a calculated one from the Alexandria database"}, "values": {"refractive_index_at_long_wavelengths": 2.28, "electronic_permittivity": 5.21, "refractive_index_at_589_nm": 2.61, "refractive_index_at_589_nm_by_polarisation": {"at 4° from c": 2.32, "nearly perpendicular to the bc plane": 2.43, "along b": 3.03}, "birefringence_at_long_wavelengths": 0.353, "birefringence_at_589_nm": 0.712, "abbe_number": null, "onset_of_direct_absorption_at_1_per_μm_eV": 2.3, "onset_above_band_gap_eV": 0.01, "onset_of_direct_absorption_at_10_per_μm_eV": 2.54, "direct_absorption_at_589_nm_per_μm": 0, "efficiency_of_an_ideal_solar_cell_0.5_μm_thick_by_direct_absorption_percent": 16.3}, "ground_state": {"method": "r²SCAN+rVV10", "program": "dft", "energy_above_hull_meV_per_atom": 28, "magnetic_order": "none"}, "notes_on_the_results": {"notes": ["Every transition is moved up by 0.49 eV, which makes the least direct gap 2.29 eV, as in HSE06. That is also its band gap.", "The transition across r²SCAN+rVV10's least direct gap, at a point near k = (0.5, 0.48, −0.5), is weak: its Kane energy 2|p|²/m is 0.87 eV, as a mean over polarisations. That is summed over the 2 transitions within about 0.03 eV of the lowest. The first transition at that point whose mean Kane energy is 1 eV or more lies 2.45 eV higher.", "Some polarisation reaches 1 per μm at 2.29 eV, and at 2.58 eV all of them do, a spread of 0.28 eV. The first polarisation lies along b and the last at 39° from a, 90° apart.", "Up to 9 eV, the mean ε₂, smoothed by 0.1 eV, has peaks of 3.3 at 2.7 eV, 6.3 at 4.0 eV and 4.6 at 7.0 eV.", "The mean index rises by 0.5587 from 656 to 486 nm, for an Abbe number of 2.9, which doesn't count, since the crystal absorbs at or near those wavelengths.", "Sunlight (AM1.5G) offers 9.2 mA/cm² above the band gap of 2.29 eV, of which a film 500 nm thick on a mirror, with no reflection at its front, absorbs 8.9. With only the radiative loss of a perfect absorber with that gap, a film's efficiency would be 16.3%."]}, "run_times": {"this_property": ["HSE06 single point with band energies (10 atoms, 36 k-points, bands at 11 k-points): 8 s on 16 vCPUs (AMD EPYC).", "r²SCAN+rVV10 single point with independent-particle optics (10 atoms, 60 k-points, 30-point k-mesh for the optics, 88 bands, k·p interpolation between the k-points): 51 s on 4 vCPUs (Intel Xeon).", "r²SCAN+rVV10 single point with independent-particle optics (10 atoms, 60 k-points, 1 k-point for the optics, 20 empty bands): 34 s on 4 vCPUs (Intel Xeon).", "Together these used 7.8 vCPU-minutes."]}}